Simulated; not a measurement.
{"formula": "NbMn4Ir", "space_group": "F-43m", "property": "magnetic ordering temperature, exchange couplings and magnons", "method": {"name": "r²SCAN linear response, with a classical Monte Carlo", "program": "The DFT code and UppASD 6.0.2"}, "notes": ["The spins are turned slightly, with all the electrons free to relax, and the energy is mapped on E = −Σ J e·e over pairs of unit vectors, so a positive J favours parallel spins.", "The model leaves out anisotropy, which can hold a collinear order against a small gain.", "The Curie–Weiss temperature is much rougher than an ordering temperature, and can have the wrong sign where couplings compete.", "A coupling's neighbours are the number of such pairs that an atom of its first site has, on average.", "The values leave out spin–orbit coupling.", "The remaining notes are on the crystal's structure and ground state.", "r²SCAN can give a metal moments that are too large, or that the real one lacks, and can choose the wrong order."], "caution": "Some of these results are doubtful; see the notes after them.", "values": {"neel_temperature_K": null, "mean_field_temperature_K": null, "curie_weiss_temperature_K": -2380, "model_keeps_the_order": false, "magnon_bandwidth_meV": null, "mean_spins_with_what_they_induce_μB": {"Mn": 2.93}, "chief_couplings": [{"pair": "Mn–Mn", "distance_Å": 2.41, "neighbours": 1, "spins": "parallel", "J_meV": -265.7}, {"pair": "Mn–Mn", "distance_Å": 2.41, "neighbours": 2, "spins": "opposed", "J_meV": -145.9}, {"pair": "Mn–Mn", "distance_Å": 2.48, "neighbours": 1, "spins": "parallel", "J_meV": -256.6}, {"pair": "Mn–Mn", "distance_Å": 2.48, "neighbours": 2, "spins": "parallel", "J_meV": 27.5}, {"pair": "Mn–Mn", "distance_Å": 4.23, "neighbours": 4, "spins": "opposed", "J_meV": 5.8}, {"pair": "Mn–Mn", "distance_Å": 4.23, "neighbours": 4, "spins": "parallel", "J_meV": 3.9}, {"pair": "Mn–Mn", "distance_Å": 4.23, "neighbours": 4, "spins": "opposed", "J_meV": -3.1}, {"pair": "Mn–Mn", "distance_Å": 4.89, "neighbours": 2, "spins": "parallel", "J_meV": 116.7}, {"pair": "Mn–Mn", "distance_Å": 4.89, "neighbours": 10, "spins": "80% opposed", "J_meV": 0.1}, {"pair": "Mn–Mn", "distance_Å": 5.45, "neighbours": 4, "spins": "parallel", "J_meV": -9.9}, {"pair": "Mn–Mn", "distance_Å": 5.45, "neighbours": 2, "spins": "parallel", "J_meV": 2.3}, {"pair": "Mn–Mn", "distance_Å": 7.3, "neighbours": 1, "spins": "parallel", "J_meV": -33.0}, {"pair": "Mn–Mn", "distance_Å": 7.3, "neighbours": 2, "spins": "parallel", "J_meV": -5.6}, {"pair": "Mn–Mn", "distance_Å": 7.37, "neighbours": 1, "spins": "parallel", "J_meV": -58.0}, {"pair": "Mn–Mn", "distance_Å": 7.37, "neighbours": 2, "spins": "opposed", "J_meV": -3.6}]}, "structure": {"cell": {"a": 6.915}, "sites": [["Nb", "4a", 0, 0, 0], ["Mn", "16e", 0.6234, 0.6234, 0.6234], ["Ir", "4c", 0.25, 0.25, 0.25]], "relaxed_in": "r²SCAN", "starting_structure": "a calculated one from the Alexandria database"}, "ground_state": {"method": "r²SCAN", "program": "dft", "energy_above_hull_meV_per_atom": 181, "magnetic_order": "antiferromagnetic"}, "notes_on_the_results": {"notes": ["In this calculation it is a metal. The moment on Ir (0.20 μB) counts as induced, and not as a spin. Induced moments are by Hirshfeld's partitioning.", "All of one atom's couplings add up to: Mn −57.4 meV. In such a sum each counts as positive where it favours this order. The model fades them out between 12 and 24 Å, and each sum is of the faded ones, though the chief couplings are given whole. Couplings that aren't listed change these sums markedly. Pairs that the crystal's symmetry relates have different couplings in this order, which no Heisenberg model on a rigid lattice would give. One cause may be that the order strains the cell, so that the pairs' lengths differ from those listed by up to 0.15 Å. The couplings are therefore averaged, and then add up to: Mn −148 meV. In the model, parallel spins lie 234 meV per spin above this order, with the structure held.", "Cooled in UppASD, the model ends in another collinear order, 340 meV per spin below this order. In that state the Mn–Mn pairs at 2.48 Å that are parallel in this order have a mean cosine of −0.34, and the Mn–Mn pairs at 4.89 Å that are opposed in this order have a mean cosine of 0.00. That is for the averaged couplings. With those that were calculated, a small turn lowers this order's energy markedly, so a canted state or another order may lie lower.", "In a classical Monte Carlo (UppASD) the cooled state orders at 1030 K, against 2040 K in mean field. Since that state isn't the collinear order that was calculated, neither of its temperatures is given as a value. Couplings from small turns may not hold so far from the calculated order, so they suggest only that turning some spins would lower it.", "The response is on a k-mesh of 500 points, with a smearing of 0.1 eV.", "A metal's distant couplings converge slowly. In our test on 142 metals of up to 16 atoms, by the force theorem, a k-mesh 1.5 times as fine, with the couplings faded out by 36 Å, changed the mean-field temperature by a median 1%. It changed those stiffnesses and magnon speeds that we would give as values by a median 3%, and one in ten by over 14%, and it reversed the order's stability against small turns in 9 of the metals.", "The remaining notes are on the crystal's structure and ground state.", "In its magnetic order, a distortion strains the crystal by up to 1.4% and shifts atoms by up to 0.05 Å, which is averaged out in the structure that is given."]}, "run_times": {"this_property": ["r²SCAN single point (12 atoms, 96 k-points, spin-polarised, light settings): 28 s on 4 vCPUs (Intel Xeon).", "r²SCAN single point with exchange couplings (12 atoms, 500 k-points, spin-polarised): 47 min on 16 vCPUs (Intel Xeon).", "UppASD, classical Heisenberg Monte Carlo temperature scan with the model's ground state (8 spins and 11,120 couplings per cell, supercells of some thousands of spins): 15 min on 4 vCPUs (AMD EPYC).", "Together these used 14 vCPU-hours."]}}